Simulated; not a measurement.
{"formula": "Ti2Rh", "space_group": "I4/mmm", "property": "optical response and colour of a metal", "method": {"name": "r²SCAN", "program": "dft", "known_error": "In our tests on 21 metals, its reflectance near 633 nm missed the measured one by 4 percentage points in the median, but by 19 to 28 in copper, TiN and AuAl₂, and in an earlier test by 38 in VN."}, "notes": ["The spectrum is that of independent particles, without local fields or spin–orbit coupling. The free electrons' damping isn't calculated, but taken as 0.1 eV. The transitions between bands are smeared by 0.1 eV, and their lifetimes, which would smooth peaks and dips, are left out.", "A reflectance is a flat surface's at normal incidence, and the colour is that of its mirror reflection in daylight. They and ε are means over polarisations. The film is free-standing and has that mean ε, and the sunlight is AM1.5G. The sphere is far smaller than the wavelength, and a value for a range is a mean over photon energy.", "The lowest plasmon is taken as the first energy at which ε₁ rises through zero with an ε₂ under 2, or under 5 if that zero is sharp. The strongest peak of energy loss can lie far higher. Over 8 eV ε₁ often grazes zero, so the plasmon can be many eV wide, and another zero could have counted. Its energy hasn't been tested against measurement."], "structure": {"cell": {"a": 3.049, "c": 9.808}, "sites": [["Ti", "4e", 0, 0, 0.3384], ["Rh", "2a", 0, 0, 0]], "relaxed_in": "r²SCAN", "starting_structure": "a calculated one from the Materials Project"}, "values": {"unscreened_plasma_energy_of_free_electrons_eV": 3.99, "least_unscreened_plasma_energy_over_polarisations_eV": 3.24, "polarisation_of_plasmon_and_onset": "across c", "lowest_plasmon_eV": 10.08, "interband_onset_eV": null, "reflectance_percent": {"450 nm": 55, "550 nm": 65, "633 nm": 60, "650 nm": 59}, "permittivity_at_633_nm": {"ε1": 6.5, "ε2": 36}, "interband_ε2": {"0.5 eV": 48, "0.75 eV": 62, "1 eV": 43, "1.25 eV": 35, "1.5 eV": 29, "2 eV": 37, "3 eV": 15, "5 eV": 10}, "colour_CIELAB": {"L*": 84, "a*": -4, "b*": 7, "C*": 8}, "sunlight_absorbed_by_an_opaque_piece_percent": 39, "daylight_through_a_10_nm_film_percent": 14, "width_of_hyperbolic_range_eV": 0.0, "absorption_of_a_small_sphere_in_water_um2_per_um3": {"400 to 700 nm": 12, "700 to 1350 nm": 3.8}, "mean_interband_ε2_from_800_to_2500_nm": 45}, "ground_state": {"method": "r²SCAN", "program": "dft", "energy_above_hull_meV_per_atom": 0, "magnetic_order": "none"}, "notes_on_the_results": {"notes": ["The free electrons' plasma energy is 3.99 eV (4.3 across c and 3.2 along c). The plasmon is given for light polarised across c, where the crystal conducts best. That polarisation's ε₁ first rises through zero at 0.49 eV, but with an ε₂ of 67 that is too damped to count as a plasmon. The lowest zero that is sharp, or has little loss, is the plasmon at 10.08 eV.", "Up to 8 eV, the mean ε₂ of the transitions between bands has local peaks of 63 at 0.7 eV, 38 at 2.0 eV and 21 at 4.0 eV. For light polarised across c, the ε₂ of the transitions between bands is already over 1 at 0.3 eV, the lowest energy that is looked at, so no onset is given. A clear window, in which it stays under 1 just above the plasmon, is looked for only where the plasmon lies under 5 eV.", "The absorption of a small sphere of it in water has no strong, clear peak between 0.5 and 5 eV, but rises to 41 μm² per μm³ by 5 eV. The sphere's plasmon needs ε₁ near −3.5 and a small ε₂.", "From 0.84 eV to 1.43 eV, ε₁ is negative for one polarisation and positive for another, and that is the widest of several such stretches. But to count as hyperbolic it has to be larger in size than ε₂ in both, and no such range is 0.05 eV wide. Within that stretch it comes nearest at 0.96 eV, where ε is −9.8 + 55i across c and 10 + 35i along c."]}, "run_times": {"this_property": ["r²SCAN single point with independent-particle optics (3 atoms, 1,200 k-points, 30 empty bands): 4.4 min on 4 vCPUs (AMD EPYC)."]}}